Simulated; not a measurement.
{"formula": "Rb2Zn2TeO6", "space_group": "C2/m", "property": "relaxed structure and formation energy", "method": {"name": "r²SCAN", "program": "dft", "known_error": "On oxides and halides in our tests, it missed measured formation enthalpies by 0.07 eV per atom and volumes by 1% on average. Its competing phases and elements may have used any of our builds. Put on one zero, their energies agreed within 0.13 meV per atom in nine of ten, but about one magnetic run in fifty ended in another state."}, "notes": ["A learned potential took the relaxation's first steps, and DFT finished it. No distortion of lower symmetry was looked for, except any that an order of spins or orbitals brings, so the crystal may be unstable against one.", "The values with spin–orbit coupling rest on a further run, with no atom moved. All the others leave it out.", "The hull is built from a list of measured and predicted phases of these elements, in the same method. Most of those were relaxed by a learned potential and then loosely by DFT, which in a few left the potential's cell as it was.", "A label such as O1 counts that element's sites, in the structure's order.", "The formation energy is relative to bcc Rb, hcp Zn, trigonal Te and O₂ molecules.", "Our list of phases has no other structure of this formula, so none was compared.", "The gap in r²SCAN is typically 20 to 30% too narrow, by our tests."], "structure": {"cell": {"a": 5.446, "b": 9.248, "c": 6.854, "beta": 108.75}, "sites": [["Rb", "4g", 0, 0.1726, 0], ["Zn", "4h", 0, 0.3342, 0.5], ["Te", "2c", 0, 0, 0.5], ["O", "4i", 0.2432, 0, 0.3433], ["O", "8j", 0.2118, 0.1537, 0.6656]], "relaxed_in": "r²SCAN", "before_relaxation": {"source": "a calculated one from the Alexandria database", "space_group": "C2/m", "cell": {"a": 5.555, "b": 9.369, "c": 6.936, "beta": 108.9}, "sites": [["Rb", "4g", 0, 0.1734, 0], ["Zn", "4h", 0, 0.3341, 0.5], ["Te", "2c", 0, 0, 0.5], ["O", "4i", 0.2428, 0, 0.3434], ["O", "8j", 0.2104, 0.1537, 0.667]]}}, "values": {"formation_energy_eV_per_atom": -1.536, "energy_above_hull_meV_per_atom": 25, "cohesive_energy_eV_per_atom": 3.7, "band_gap_eV": 2.76, "gap_is_direct": false, "least_direct_gap_eV": 2.81, "density_g_per_cm3": 5.34, "volume_Å3_per_atom": 14.86, "magnetic_order": "none", "formation_energy_with_spin_orbit_eV_per_atom": -1.53, "band_gap_with_spin_orbit_eV": 2.77, "least_direct_gap_with_spin_orbit_eV": 2.82, "dimensions_of_bonding": 3, "is_polar": false, "nearest_neighbours_Å": {"Te–O": 1.95, "Zn–O": 2.12, "Rb–O": 2.8}, "neighbours": {"Rb": "6 O (2 at 2.80, 2 at 2.83 and 2 at 2.88 Å)", "Zn": "6 O (2 at 2.12, 2 at 2.14 and 2 at 2.22 Å) [ZnO₆ octahedron, angles 76 to 99°]", "Te": "6 O (4 at 1.95 and 2 at 1.96 Å) [TeO₆ octahedron, angles 86 to 94°]", "O1": "1 Te at 1.96 Å, 2 Zn at 2.12 Å and 2 Rb at 2.80 Å", "O2": "1 Te at 1.95 Å, 2 Zn at 2.14 and 2.22 Å and 2 Rb at 2.83 and 2.88 Å"}, "shortest_distances_of_other_pairs_Å": {"Zn–Zn": 3.07, "Rb–Rb": 3.08, "Rb–Zn": 3.63}, "lowest_mixture_of_other_formulas": [{"formula": "Rb2TeO4", "space_group": "P4_122", "share_of_atoms": 0.636, "formation_energy_eV_per_atom": -1.517, "structure_is_by_analogy": true}, {"formula": "ZnO", "space_group": "P6_3mc", "share_of_atoms": 0.364, "formation_energy_eV_per_atom": -1.636, "structure_is_from": "the Materials Project"}], "energy_above_that_mixture_meV_per_atom": 25}, "notes_on_the_results": {"notes": ["Through its 6 O, Zn shares edges with 3 Zn and 3 Te. Through its 6 O, Te shares edges with 6 Zn. That count leaves out Rb.", "No moments survive from a start with parallel spins.", "The band gap is indirect, from a point near k = (0.23, 1, −0.19) to Γ. The least direct gap lies at Γ. Here k is in the reciprocal axes of the conventional cell."]}, "run_times": {"relaxation_and_ground_state": ["The learned potential PET-MAD, first guess at the structure, which DFT may not use (11 atoms): 18 s on 4 vCPUs (AMD EPYC).", "r²SCAN single point, 3 runs (11 atoms): from 6 s (45 k-points) to 33 s (245 k-points) on 4 vCPUs (Intel Xeon), summing to 64 s.", "r²SCAN relaxation (11 atoms, 63 k-points, 5 steps): 24 s on 4 vCPUs (Intel Xeon).", "r²SCAN single point with band energies, 3 runs (11 atoms, 63 k-points): from 9 s (bands at 10 k-points) to 31 s (bands at 105 k-points) on 4 vCPUs (Intel Xeon), summing to 51 s.", "r²SCAN+SOC single point with band energies (11 atoms, 45 k-points, bands at 12 k-points): 10 s on 16 vCPUs (Intel Xeon).", "Together these used 13 vCPU-minutes."]}}